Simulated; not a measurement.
{"formula": "Tl3PmSe3", "space_group": "P2_1/m", "property": "refractive index and optical absorption", "method": {"name": "r²SCAN+rVV10 by independent particles, moved to HSE06's gap, without excitons, local fields, phonons or spin–orbit coupling", "program": "our DFT code", "known_error": "We have no test with 4f electrons held in the core, and in our tests on 54 other crystals with direct gaps over 1.2 eV, it missed the refractive index measured below the gap by 3% on average."}, "notes": ["If p, d or f levels of Tl form a band edge, spin–orbit coupling mixes them, which can shrink the spread between polarisations. The 4f electrons of Pm are held in the core, so every transition from or to them is missing, and the real crystal can absorb light below these onsets.", "The onsets share the error of HSE06's gap. In our tests on six semiconductors with 4f electrons in the core, HSE06's gap was narrower than the measured one, mostly an edge of absorption, by 0.35 eV on average and by up to 0.6.", "Coordinates of k are in the reciprocal axes of the conventional cell.", "The remaining notes are on the crystal's structure and ground state.", "Pm is calculated as trivalent, with its 4f electrons held in the core, so their moment and levels are left out. Its PAW file is pslibrary's, regenerated with an added f projector that was set by agreement with VASP.", "Without spin–orbit coupling, a narrow gap in r²SCAN+rVV10 of a compound of Sb, Te, Hg or Tl can be too wide as well as too narrow.", "With spin–orbit coupling a gap in r²SCAN+rVV10 is usually too narrow, so it needn't be nearer the real one than the gap without.", "The ground state's values with spin–orbit coupling are our DFT code's without it, plus the changes that VASP finds in r²SCAN, since our DFT code can't add it with our PAW files that hold 4f electrons in the core."], "caution": "Some of these results are doubtful; see the notes after them.", "values": {"refractive_index_at_long_wavelengths": 2.86, "electronic_permittivity": 8.16, "refractive_index_at_589_nm": 3.36, "refractive_index_at_589_nm_by_polarisation": {"at 31° from a": 3.3, "along b": 3.33, "at 40° from c": 3.46}, "birefringence_at_long_wavelengths": 0.07, "birefringence_at_589_nm": 0.152, "abbe_number": null, "onset_of_direct_absorption_at_1_per_μm_eV": 2.02, "onset_above_band_gap_eV": 0.56, "onset_of_direct_absorption_at_10_per_μm_eV": 2.61, "direct_absorption_at_589_nm_per_μm": 1.8, "efficiency_of_an_ideal_solar_cell_0.5_μm_thick_by_direct_absorption_percent": 15.1}, "structure": {"cell": {"a": 8.855, "b": 4.263, "c": 12.198, "beta": 98.84}, "sites": [["Tl", "2e", 0.0979, 0.25, 0.3493], ["Tl", "2e", 0.1883, 0.25, 0.8521], ["Tl", "2e", 0.674, 0.25, 0.8887], ["Pm", "2e", 0.6083, 0.25, 0.3824], ["Se", "2e", 0.1638, 0.25, 0.6014], ["Se", "2e", 0.5703, 0.25, 0.142], ["Se", "2e", 0.6233, 0.25, 0.625]], "relaxed_in": "r²SCAN+rVV10", "starting_structure": "a calculated one from the Alexandria database"}, "ground_state": {"method": "r²SCAN+rVV10", "program": "our DFT code", "energy_above_hull_meV_per_atom": 12, "magnetic_order_without_4f_moments": "none"}, "notes_on_the_results": {"notes": ["Every transition is moved up by 0.24 eV, which makes the least direct gap 1.92 eV, as in HSE06. The band gap in HSE06 is 1.46 eV, and without phonons nothing is absorbed between the two.", "The transition across r²SCAN+rVV10's least direct gap, at a point near k = (0.03, 0, 0.03), is allowed: its Kane energy 2|p|²/m is 1.40 eV, as a mean over polarisations. Another strong transition lies only 0.09 eV higher, and isn't counted.", "Some polarisation reaches 1 per μm at 1.93 eV, and at 2.33 eV all of them do, a spread of 0.40 eV. The first polarisation lies at 27° from a and the last along b, 90° apart.", "Up to 9 eV, the mean ε₂, smoothed by 0.1 eV, has a peak of 15 at 4.0 eV.", "Light of 589 nm lies above the direct gap, so the index there is the real part of a complex one, which we haven't tested and which can change fast with the wavelength. The mean index rises by 0.5093 from 656 to 486 nm, for an Abbe number of 4.6, which doesn't count, since the crystal absorbs at or near those wavelengths.", "Sunlight (AM1.5G) offers 30.6 mA/cm² above the band gap of 1.46 eV, of which a film 500 nm thick on a mirror, with no reflection at its front, absorbs 14.4 by direct transitions. With only the radiative loss of a perfect absorber with that gap, a film's efficiency would be 15.1%. With so indirect a gap a real film also absorbs with a phonon's help, as silicon does, and could be far more efficient.", "Spin–orbit coupling, which is left out, narrows the least direct gap by an estimated 0.13 eV, and may move the onsets by as much.", "The remaining notes are on the crystal's structure and ground state.", "The ground state's band edges weren't searched for again with spin–orbit coupling, so its gap with that may be too wide."]}, "run_times": {"this_property": ["Our DFT code, HSE06 single point with band energies (14 atoms, 36 k-points, bands at 7 k-points): 55 min on 32 vCPUs (Intel Xeon).", "Our DFT code, r²SCAN+rVV10 single point with independent-particle optics (14 atoms, 40 k-points, 20-point k-mesh for the optics, 187 bands, k·p interpolation between the k-points): 2.0 min on 4 vCPUs (Intel Xeon).", "Our DFT code, r²SCAN+rVV10 single point with independent-particle optics (14 atoms, 40 k-points, 1 k-point for the optics, 38 empty bands): 62 s on 4 vCPUs (Intel Xeon).", "Together these used 29 vCPU-hours."]}}